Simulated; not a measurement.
{"material": "amorphous Zn₄₉In₃₈Ge₁₃ oxide", "family": "amorphous oxide semiconductors", "design": {"base": "Zn", "second": "In", "second_percent": 38, "third": "Ge", "third_percent": 13, "fourth": null, "fourth_percent": 0}, "nominal_atomic_percent": {"Ge": 5.6, "In": 16.38, "O": 56.9, "Zn": 21.12}, "method": "One cell of this glass, which learned potentials quenched from the melt and DFT then relaxed. One cell's values scatter about the glass's. Springs kept the hot anions from pairing. So fast a quench leaves more disorder than a real glass has, and the composition may really crystallise or unmix. VASP then calculated the cells in r²SCAN+rVV10 at one k-point, without spin. A cell counts as relaxed if no force is over 0.15 eV/Å. A learned potential proposes how the ions follow a strain or a field, and directions in which it slides are pinned. That can leave one cell's modulus a fifth too high. The moduli are Voigt's averages, an upper bound. Neighbours are counted within 1.32 times the cation's usual distance to its three nearest anions, and their means are over the cations. The mean bond length averages each kind of bond's median. The formation energy is from the elements' crystals and molecules, whose runs had their own cutoff and k-meshes, with no correction. The electrons' responses are plain r²SCAN's. ε∞ is from our DFT code, by perturbation theory on a 3×3×3 mesh, with the cells as VASP had relaxed them. The ions' part of κ is VASP's, with Born charges from a finite field at one k-point. The spectrum is VASP's, of independent electrons on a 3×3×3 mesh, with the empty bands raised by HSE06's shift. Tauc's line is fitted where α is 30,000 to 200,000 per cm, and no gap is given where it ends well below the cells' lowest transitions. The index is at 633 nm, from our DFT code's ε∞, with that spectrum's dispersion.", "check_against_measurements": {"summary": "Against measurements on dense films and bulk glasses of oxides and oxynitrides, this method's mean error, and its root-mean-square error in a change, were: density 1% low and 5% (45 cases); Young's modulus 18% low and 21% (29 cases); index 1% high and 3% (34 cases); dielectric constant κ 3% low and 37% (76 cases); Tauc gap 13% low and 23% (31 cases, and 1 with no value). Over amorphous materials of all sorts, they were 1% high and 2% for 50 bond lengths, and 1% high and 13% for 53 coordination numbers. No formation energy or thermal conductivity was compared. Those cases had ε∞ from VASP's finite field at one k-point, so the index and κ with our DFT code's ε∞ haven't been compared with measurements.", "properties": {"density": {"bar": "met", "least_change_taken_as_resolved": "12%"}, "Young's modulus": {"bar": "missed, with an error in a change of 21% (23% among films), against a bar of 11% and 64% for predicting no change", "least_change_taken_as_resolved": "26%"}, "refractive index": {"bar": "missed, with an error in a change of 4.1% among films, against a bar of 3.5% and 19% for predicting no change", "least_change_taken_as_resolved": "7%"}, "dielectric constant κ": {"bar": "missed, with an error in a change of 37% (45% among films), against a bar of 15% and 90% for predicting no change", "least_change_taken_as_resolved": "57%"}, "mean bond length": {"bar": "missed, with an error in a change of 2.7% among films, against a bar of 2% and 22% for predicting no change", "least_change_taken_as_resolved": "4%"}, "mean coordination number": {"bar": "missed, with an error in a change of 13% (15% among films), against a bar of 10% and 69% for predicting no change", "least_change_taken_as_resolved": "17%"}}}, "atoms_in_the_cell": {"Ge": 5, "In": 16, "O": 54, "Zn": 20}, "density_g_per_cm3": 5.953, "youngs_modulus_gpa": 92.817, "mean_coordination": 4.732, "mean_bond_length_angstrom": 2.049, "formation_energy_ev_per_atom": -1.655, "static_dielectric_constant": 13.396, "refractive_index": 2.12, "bulk_modulus_gpa": 96.38, "shear_modulus_gpa": 34.646, "electronic_dielectric_constant": 4.217, "hse06_gap_between_levels_at_gamma_ev": 2.146, "failures": [], "structure_from_the_learned_potential": {"cubic_cell_side_angstrom": 10.717, "positions_angstrom": {"Ge": [[9.944, 1.296, 10.226], [7.846, 4.664, 8.151], [8.722, 5.91, 3.907], [6.908, 7.622, 8.998], [1.902, 8.128, 1.335]], "In": [[2.809, 5.483, 6.651], [2.526, 0.212, 10.091], [0.239, 3.994, 5.332], [8.872, 8.738, 6.262], [0.481, 7.672, 4.188], [5.713, 4.867, 5.317], [1.209, 0.02, 4.566], [3.852, 7.994, 5.286], [7.152, 0.002, 0.927], [4.818, 8.498, 1.071], [7.724, 2.264, 5.831], [3.417, 7.456, 8.979], [2.215, 2.309, 2.545], [6.325, 10.276, 6.626], [0.729, 5.464, 8.822], [3.163, 4.665, 0.189]], "O": [[1.506, 7.046, 7.8], [4.51, 8.471, 3.346], [8.298, 0.252, 6.538], [0.378, 10.693, 10.632], [2.929, 5.321, 9.02], [0.396, 1.319, 3.001], [1.299, 5.865, 5.046], [5.378, 8.011, 9.756], [4.855, 3.548, 10.132], [0.51, 7.876, 0.22], [5.553, 0.315, 2.333], [2.702, 9.469, 8.575], [7.472, 4.345, 6.448], [2.924, 1.764, 0.676], [2.054, 3.393, 4.402], [7.953, 5.157, 0.782], [1.177, 9.195, 2.685], [9.466, 4.315, 3.771], [7.591, 3.254, 9.164], [9.402, 6.849, 5.269], [6.074, 1.601, 7.286], [4.445, 10.034, 5.862], [6.694, 5.916, 8.599], [5.665, 2.904, 4.555], [8.308, 7.947, 10.017], [9.798, 2.47, 6.062], [10.586, 1.945, 8.76], [1.231, 4.126, 7.235], [7.123, 8.519, 7.512], [6.724, 2.31, 1.147], [8.476, 0.401, 9.874], [1.908, 8.789, 5.401], [9.399, 6.87, 2.551], [5.684, 0.309, 10.137], [9.402, 5.165, 8.737], [10.175, 9.354, 7.837], [9.758, 2.49, 0.78], [0.634, 4.842, 0.104], [3.017, 9.515, 0.881], [3.255, 7.036, 0.496], [8.046, 1.612, 3.846], [1.346, 0.663, 6.564], [8.824, 10.302, 1.993], [3.162, 1.545, 8.464], [4.225, 7.047, 7.081], [6.969, 6.069, 3.979], [4.202, 3.842, 6.62], [6.751, 8.352, 1.676], [10.111, 9.563, 4.715], [3.088, 0.984, 4.043], [3.204, 4.134, 2.109], [1.57, 6.724, 2.498], [4.045, 5.922, 4.693], [7.209, 9.211, 4.854]], "Zn": [[4.428, 10.403, 3.683], [6.455, 7.993, 3.582], [10.083, 0.784, 7.157], [3.211, 0.085, 7.136], [7.996, 7.034, 1.037], [9.422, 2.41, 2.754], [0.039, 6.176, 1.319], [10.682, 10.41, 1.849], [1.526, 2.328, 7.76], [6.306, 2.08, 2.976], [1.228, 8.874, 7.283], [4.623, 2.906, 8.279], [9.401, 4.221, 10.645], [4.877, 1.764, 0.515], [6.944, 1.361, 9.028], [8.46, 10.399, 3.878], [6.617, 3.98, 0.146], [10.015, 8.938, 9.738], [2.579, 5.279, 3.542], [3.752, 2.601, 5.1]]}}, "structure_relaxed_by_dft": {"cubic_cell_side_angstrom": 10.684, "positions_angstrom": {"Ge": [[9.924, 1.272, 10.199], [7.838, 4.682, 8.119], [8.676, 5.881, 3.9], [6.874, 7.596, 8.979], [1.882, 8.057, 1.307]], "In": [[2.788, 5.471, 6.632], [2.539, 0.221, 10.039], [0.221, 3.994, 5.329], [8.837, 8.7, 6.246], [0.465, 7.64, 4.161], [5.675, 4.869, 5.311], [1.199, 0.02, 4.556], [3.84, 7.976, 5.272], [7.12, 10.643, 0.905], [4.779, 8.446, 1.086], [7.668, 2.271, 5.803], [3.417, 7.431, 8.949], [2.214, 2.299, 2.541], [6.303, 10.249, 6.633], [0.732, 5.473, 8.827], [3.144, 4.608, 0.19]], "O": [[1.521, 7.034, 7.782], [4.489, 8.442, 3.325], [8.264, 0.257, 6.519], [0.392, 10.624, 10.583], [2.93, 5.285, 8.99], [0.399, 1.302, 2.996], [1.274, 5.858, 5.038], [5.348, 8.005, 9.738], [4.866, 3.535, 10.109], [0.496, 7.772, 0.182], [5.498, 0.353, 2.28], [2.716, 9.445, 8.525], [7.434, 4.367, 6.423], [2.894, 1.789, 0.652], [2.026, 3.38, 4.398], [7.957, 5.158, 0.801], [1.18, 9.136, 2.657], [9.432, 4.29, 3.739], [7.665, 3.267, 9.156], [9.349, 6.805, 5.278], [6.056, 1.624, 7.273], [4.441, 10.013, 5.828], [6.644, 5.878, 8.625], [5.666, 2.897, 4.551], [8.272, 7.954, 9.991], [9.722, 2.511, 6.089], [10.572, 1.946, 8.746], [1.205, 4.134, 7.227], [7.081, 8.464, 7.474], [6.763, 2.298, 1.126], [8.45, 0.388, 9.836], [1.902, 8.771, 5.372], [9.384, 6.868, 2.57], [5.652, 0.313, 10.085], [9.369, 5.272, 8.695], [10.14, 9.329, 7.804], [9.752, 2.471, 0.787], [0.642, 4.763, 0.11], [2.988, 9.455, 0.824], [3.249, 6.969, 0.506], [8.02, 1.597, 3.835], [1.334, 0.684, 6.54], [8.795, 10.247, 1.97], [3.166, 1.553, 8.426], [4.247, 7.022, 7.056], [6.921, 6.045, 3.954], [4.18, 3.836, 6.598], [6.728, 8.356, 1.665], [10.074, 9.519, 4.697], [3.082, 0.982, 4.038], [3.246, 4.101, 2.118], [1.543, 6.659, 2.481], [4.017, 5.913, 4.674], [7.174, 9.185, 4.844]], "Zn": [[4.444, 10.383, 3.682], [6.434, 7.972, 3.57], [10.038, 0.797, 7.147], [3.205, 0.102, 7.092], [7.999, 7.044, 1.04], [9.382, 2.394, 2.732], [0.012, 6.08, 1.332], [10.656, 10.365, 1.835], [1.535, 2.346, 7.736], [6.297, 2.104, 2.949], [1.23, 8.858, 7.258], [4.626, 2.91, 8.258], [9.348, 4.172, 10.568], [4.866, 1.751, 0.539], [6.938, 1.395, 9.017], [8.433, 10.356, 3.857], [6.605, 3.988, 0.168], [9.999, 8.891, 9.697], [2.565, 5.253, 3.527], [3.733, 2.578, 5.109]]}}, "run_times": ["r²SCAN response to a field in our DFT code, 4 runs (95 to 100 atoms): 24 to 36 s each on one H100."]}